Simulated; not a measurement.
{"material": "amorphous SiO₂/largely crystalline HfO₂ with an oxide layer of 75% Li and 25% Th", "family": "dipole layers between amorphous silica and largely crystalline hafnia", "design": {"dopant": "Th", "codopant": "Li", "share": 75}, "added_cations_1e14_per_cm2": {"Li": 5.44, "Th": 1.81}, "method": "Learned potentials made this structure. NEP89 quenched the two films, and PET-MAD relaxed them, and then, with every mass set to 25 u, melted the middle of the stack at 5000 K, held it at 3200 K for 4.5 ps, cooled it to 1400 K in 9 ps and then to 100 K, and relaxed it. r²SCAN at 500 eV (PAW, Γ point, dipole correction) then relaxed it for up to 12 steps, towards 0.12 eV/Å. Atoms tagged 0 stayed where the potentials put them, and those tagged 2 moved as one body. The undoped stacks' and crystalline oxides' values were calculated beforehand in the DFT code, with the same PAW files. A threshold shift is the vacuum step of a blank, which is the same stack with a layer of HfO₂, less this stack's.", "check_against_measurements": "This method missed its check: for six elements, differences between mean shifts were 0.32 V off, where 0.25 was allowed and predicting no change gives 0.44. That supports a large change's direction, and not its size. The other quantities are unchecked. No measured shift was compared for Li. No measured shift was compared for Th.", "limits": "There is no silicon channel, gate metal or fixed charge, and the layer was put at the interface by hand. The potentials have no explicit long-range electrostatics. PET-MAD's energies favour large dipoles more than r²SCAN's do, so it probably exaggerates differences between layers. The slab's free faces can set its gap. The melt's height is fixed by an assumed volume for each oxide, which the added thickness mostly repeats.", "note": "This is one small glass. Its step scatters from glass to glass by 0.6 to 1.2 V, depending on the layer, so only the mean of many is a prediction. A state's shares are as the DFT code divides it among the atoms, and another division would give other shares.", "zero_of_the_shifts": "The blank only adds HfO₂ to HfO₂, which should shift nothing, yet its vacuum step lies 0.26 ± 0.05 V from that of the stack with no layer, for an unknown cause. So the zero of these shifts is unsure by about that much, and those from the blank were mostly more negative than the measured ones.", "threshold_shift_of_all_cells_V": {"mean": -0.895, "standard_error": 0.072, "cells": 128, "mean_from_the_stack_with_no_layer": -0.631}, "r2SCAN": {"vacuum_step_hafnia_less_silica_eV": -0.981, "slab_gap_eV": 4.153, "highest_filled_state_shares": {"Si": 0.0, "O": 0.95, "Hf": 0.04, "Li": 0.0, "Th": 0.0}, "lowest_empty_state_shares": {"Si": 0.0, "O": 0.39, "Hf": 0.61, "Li": 0.0, "Th": 0.0}, "threshold_shift_V": -0.415, "largest_force_left_eV_per_angstrom": 0.119, "dopants": {"Li": {"effective_coordination_number": 3.26, "oxygen_bond_angstrom": 1.943, "share_of_its_oxygens_on_Si": 0.67, "share_of_its_oxygens_on_Hf": 0.61}, "Th": {"effective_coordination_number": 5.76, "oxygen_bond_angstrom": 2.344, "share_of_its_oxygens_on_Si": 0.45, "share_of_its_oxygens_on_Hf": 0.55}}, "Si_O_Si_bridges": 40, "oxygens_on_one_Si": 15, "O_O_bonds": 0}, "structure_from_the_learned_potentials": {"cell_angstrom": [10.5, 10.5, 28.0], "elements": "Si O O Si O O O O O O O O O O Si O O O O Si O Si O Si O O O Si O O Si O Si Si O O O O O Si O O Si Si Si Si Si O O O O O O Si Si O O O Si Si Si Si O O O O O O Si Si O O O O Hf O O Hf Hf O O Hf O O O O O Hf Hf O O Hf Hf O O Hf O O O O O Hf O O O Hf Hf Hf O O Hf O O O Hf O O O O O O O O Hf O Hf Hf Hf Hf O O O O O O O O Hf Hf Hf Hf O O O Li O Li Li O Li O Li O Li O Th Th O O", "tags": "100111110011010010000000101011011001100100010100000110010011110011111001221221222221111112221121211121212221121212221122112211212111221212221111111111111111111", "positions_angstrom": [[5.904, 5.281, 9.971], [6.033, 1.217, 6.347], [3.886, 8.082, 8.663], [2.672, 4.784, 13.179], [9.841, 3.947, 13.868], [9.176, 7.796, 10.325], [10.386, 1.631, 9.127], [3.134, 3.318, 12.838], [4.447, 2.524, 8.073], [1.002, 2.716, 5.31], [2.084, 4.929, 14.71], [8.644, 3.334, 8.922], [8.086, 0.843, 8.033], [1.09, 7.803, 9.491], [3.244, 1.565, 8.603], [6.092, 9.52, 7.879], [1.276, 5.178, 12.339], [9.304, 9.105, 8.082], [6.905, 5.936, 6.075], [1.547, 9.244, 5.914], [5.449, 5.414, 8.326], [9.769, 4.477, 8.542], [0.288, 3.91, 7.442], [2.596, 6.413, 6.037], [5.309, 9.716, 10.358], [10.462, 9.365, 5.634], [8.165, 1.363, 10.648], [6.982, 0.121, 7.049], [3.712, 5.995, 13.028], [5.223, 6.441, 10.958], [2.14, 1.703, 5.925], [9.198, 5.931, 12.168], [0.921, 0.878, 15.314], [4.805, 9.402, 8.85], [7.857, 9.764, 5.981], [6.042, 7.03, 13.665], [2.218, 0.96, 14.338], [8.753, 5.523, 7.852], [1.642, 5.239, 5.439], [2.456, 5.639, 16.121], [5.622, 3.816, 6.174], [9.032, 7.354, 6.018], [8.516, 5.862, 6.288], [5.239, 9.841, 11.994], [4.952, 2.414, 6.523], [0.792, 1.043, 10.313], [9.152, 8.893, 6.446], [4.192, 6.049, 6.017], [2.104, 0.169, 5.373], [2.278, 7.878, 5.332], [9.487, 4.816, 5.427], [2.395, 1.518, 10.037], [0.222, 9.972, 10.298], [5.515, 5.344, 6.69], [2.284, 7.912, 8.414], [4.344, 8.508, 12.402], [2.138, 6.531, 7.592], [2.01, 1.713, 7.561], [8.756, 1.743, 9.193], [10.204, 8.697, 9.429], [10.278, 4.958, 12.804], [4.906, 6.968, 12.478], [3.814, 0.082, 8.441], [1.738, 9.137, 7.517], [10.146, 5.258, 9.916], [8.884, 1.194, 16.833], [7.493, 5.715, 10.161], [2.186, 7.197, 16.332], [8.946, 6.212, 10.561], [0.465, 4.179, 5.852], [3.65, 2.209, 5.575], [6.708, 9.657, 12.685], [7.318, 10.055, 22.624], [2.071, 3.044, 22.641], [8.238, 8.041, 18.697], [2.071, 10.049, 22.629], [4.514, 6.541, 22.69], [1.647, 8.255, 18.302], [5.943, 3.044, 21.15], [9.758, 3.048, 22.687], [7.318, 3.052, 22.617], [0.698, 10.05, 21.157], [9.76, 6.552, 22.681], [8.568, 3.252, 18.677], [8.797, 6.017, 18.599], [10.132, 8.22, 17.744], [3.634, 1.452, 16.712], [4.914, 2.979, 17.109], [7.145, 4.803, 18.554], [2.07, 6.552, 22.64], [4.514, 3.039, 22.685], [0.7, 3.051, 21.166], [10.164, 4.548, 18.209], [5.235, 2.817, 15.038], [10.083, 4.799, 20.872], [4.947, 8.285, 18.202], [2.107, 8.297, 20.677], [1.178, 10.203, 18.956], [3.53, 6.869, 18.817], [3.294, 9.266, 17.72], [7.355, 8.299, 20.672], [9.307, 9.744, 16.554], [10.081, 8.3, 20.866], [0.97, 6.281, 19.062], [2.11, 4.802, 20.684], [8.613, 8.3, 22.254], [3.362, 1.292, 22.262], [7.67, 1.322, 18.546], [3.421, 3.127, 18.619], [7.356, 4.807, 20.668], [2.102, 1.504, 18.269], [4.514, 10.042, 22.688], [0.861, 3.074, 19.055], [9.76, 10.05, 22.68], [8.61, 1.299, 22.251], [7.354, 1.3, 20.666], [7.607, 8.404, 16.835], [9.498, 4.201, 16.411], [10.082, 1.303, 20.867], [4.827, 1.293, 20.866], [8.648, 10.042, 18.668], [1.476, 4.79, 17.137], [4.832, 4.796, 20.875], [3.362, 8.291, 22.263], [6.006, 9.831, 19.013], [2.756, 5.053, 18.781], [8.61, 4.799, 22.254], [4.219, 1.208, 14.577], [5.944, 10.045, 21.155], [6.003, 3.15, 19.035], [1.076, 1.923, 16.57], [0.408, 1.468, 11.799], [2.106, 1.304, 20.678], [4.83, 8.293, 20.872], [6.296, 6.711, 18.968], [7.32, 6.551, 22.634], [5.212, 7.74, 16.294], [0.701, 6.55, 21.163], [5.949, 6.546, 21.16], [3.366, 4.793, 22.268], [6.508, 8.644, 14.883], [6.483, 1.681, 17.005], [0.73, 9.891, 15.932], [10.071, 1.273, 14.478], [0.61, 3.657, 15.551], [3.874, 5.039, 16.715], [5.432, 5.87, 15.892], [3.454, 8.648, 15.858], [5.663, 3.836, 10.609], [4.418, 2.774, 11.606], [8.39, 9.53, 14.708], [7.078, 2.8, 11.349], [7.64, 2.058, 13.343], [1.944, 1.868, 12.716], [6.545, 4.469, 16.694], [8.809, 0.411, 12.708], [8.014, 2.826, 15.441], [5.143, 10.042, 15.019], [4.564, 0.746, 12.509]]}, "structure_after_r2SCAN": {"cell_angstrom": [10.5, 10.5, 28.0], "elements": "Si O O Si O O O O O O O O O O Si O O O O Si O Si O Si O O O Si O O Si O Si Si O O O O O Si O O Si Si Si Si Si O O O O O O Si Si O O O Si Si Si Si O O O O O O Si Si O O O O Hf O O Hf Hf O O Hf O O O O O Hf Hf O O Hf Hf O O Hf O O O O O Hf O O O Hf Hf Hf O O Hf O O O Hf O O O O O O O O Hf O Hf Hf Hf Hf O O O O O O O O Hf Hf Hf Hf O O O Li O Li Li O Li O Li O Li O Th Th O O", "tags": "100111110011010010000000101011011001100100010100000110010011110011111001221221222221111112221121211121212221121212221122112211212111221212221111111111111111111", "positions_angstrom": [[5.936, 5.263, 9.938], [6.033, 1.217, 6.347], [3.886, 8.082, 8.663], [2.694, 4.893, 12.921], [9.994, 3.886, 13.554], [9.175, 7.844, 10.309], [10.388, 1.609, 9.055], [3.08, 3.507, 12.31], [4.447, 2.524, 8.073], [1.002, 2.716, 5.31], [2.184, 4.774, 14.482], [8.658, 3.34, 8.933], [8.086, 0.843, 8.033], [1.092, 7.814, 9.49], [3.244, 1.565, 8.603], [6.092, 9.52, 7.879], [1.298, 5.508, 12.228], [9.304, 9.105, 8.082], [6.905, 5.936, 6.075], [1.547, 9.244, 5.914], [5.449, 5.414, 8.326], [9.769, 4.477, 8.542], [0.288, 3.91, 7.442], [2.596, 6.413, 6.037], [5.373, 9.701, 10.317], [10.462, 9.365, 5.634], [8.174, 1.342, 10.601], [6.982, 0.121, 7.049], [3.781, 6.069, 13.025], [5.178, 6.406, 10.865], [2.14, 1.703, 5.925], [9.168, 6.018, 12.143], [1.021, 0.886, 15.087], [4.805, 9.402, 8.85], [7.857, 9.764, 5.981], [6.197, 6.957, 13.463], [2.292, 1.052, 14.088], [8.753, 5.523, 7.852], [1.642, 5.239, 5.439], [2.587, 5.528, 15.858], [5.622, 3.816, 6.174], [9.032, 7.354, 6.018], [8.516, 5.862, 6.288], [5.315, 9.828, 11.939], [4.952, 2.414, 6.523], [0.793, 1.058, 10.258], [9.152, 8.893, 6.446], [4.192, 6.049, 6.017], [2.104, 0.169, 5.373], [2.278, 7.878, 5.332], [9.487, 4.816, 5.427], [2.389, 1.51, 10.016], [0.213, 9.988, 10.292], [5.515, 5.344, 6.69], [2.284, 7.912, 8.414], [4.416, 8.503, 12.348], [2.138, 6.531, 7.592], [2.01, 1.713, 7.561], [8.765, 1.746, 9.17], [10.213, 8.714, 9.417], [10.335, 5.058, 12.633], [4.974, 6.963, 12.382], [3.814, 0.082, 8.441], [1.738, 9.137, 7.517], [10.126, 5.28, 9.916], [8.977, 1.072, 16.615], [7.482, 5.811, 10.099], [2.313, 7.087, 16.055], [8.923, 6.267, 10.538], [0.465, 4.179, 5.852], [3.65, 2.209, 5.575], [6.793, 9.603, 12.59], [7.461, 9.973, 22.339], [2.213, 2.962, 22.356], [8.41, 7.929, 18.442], [2.214, 9.967, 22.344], [4.657, 6.459, 22.405], [1.813, 8.158, 18.016], [6.086, 2.962, 20.865], [9.901, 2.966, 22.402], [7.461, 2.97, 22.332], [0.841, 9.968, 20.872], [9.902, 6.47, 22.396], [8.666, 3.164, 18.287], [8.938, 5.912, 18.317], [10.291, 8.12, 17.47], [3.74, 1.315, 16.551], [4.999, 2.922, 16.848], [7.273, 4.716, 18.267], [2.213, 6.47, 22.355], [4.657, 2.957, 22.4], [0.843, 2.969, 20.881], [10.304, 4.457, 17.916], [5.126, 2.779, 14.785], [10.226, 4.717, 20.587], [5.115, 8.207, 17.921], [2.25, 8.215, 20.392], [1.331, 10.106, 18.671], [3.697, 6.803, 18.556], [3.456, 9.138, 17.407], [7.498, 8.217, 20.387], [9.476, 9.654, 16.325], [10.224, 8.218, 20.581], [1.12, 6.203, 18.788], [2.252, 4.72, 20.399], [8.756, 8.218, 21.969], [3.505, 1.21, 21.978], [7.716, 1.158, 18.247], [3.541, 3.066, 18.368], [7.499, 4.725, 20.383], [2.221, 1.434, 18.042], [4.656, 9.96, 22.403], [0.975, 2.992, 18.796], [9.902, 9.968, 22.395], [8.752, 1.217, 21.966], [7.496, 1.218, 20.381], [7.734, 8.331, 16.611], [9.683, 4.223, 16.089], [10.225, 1.221, 20.582], [4.97, 1.211, 20.581], [8.797, 9.93, 18.432], [1.628, 4.695, 16.894], [4.975, 4.714, 20.59], [3.505, 8.209, 21.978], [6.138, 9.831, 18.721], [2.908, 4.995, 18.517], [8.753, 4.717, 21.97], [4.28, 1.067, 14.488], [6.087, 9.963, 20.87], [6.126, 3.072, 18.75], [1.185, 1.898, 16.355], [0.405, 1.52, 11.719], [2.249, 1.222, 20.393], [4.973, 8.211, 20.587], [6.45, 6.631, 18.7], [7.463, 6.469, 22.349], [5.368, 7.584, 16.045], [0.844, 6.468, 20.878], [6.092, 6.464, 20.875], [3.508, 4.711, 21.983], [6.661, 8.558, 14.69], [6.568, 1.611, 16.678], [0.88, 9.867, 15.642], [10.137, 1.272, 14.317], [0.747, 3.639, 15.217], [4.014, 4.959, 16.457], [5.555, 5.748, 15.54], [3.646, 8.465, 15.569], [5.814, 3.814, 10.58], [4.565, 2.782, 11.545], [8.568, 9.415, 14.49], [7.168, 2.758, 11.445], [7.707, 1.998, 13.224], [2.009, 2.011, 12.484], [6.668, 4.38, 16.4], [8.905, 0.343, 12.568], [8.189, 2.782, 15.26], [5.241, 9.894, 14.868], [4.658, 0.738, 12.417]]}, "run_times": ["melt and quench of 2 cells with the learned potential PET-MAD, 64 runs (159 atoms): 2,558 to 6,768 s each on 4 vCPUs (AMD EPYC, Intel Xeon).", "r²SCAN relaxation, 128 runs (159 atoms): 116 to 1,027 s each on 16 vCPUs (AMD EPYC, Intel Xeon).", "HSE06 single point, 4 runs (159 atoms): 545 to 753 s each on 16 vCPUs (Intel Xeon)."]}